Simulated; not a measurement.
{"formula": "HfTiB3", "space_group": "Cmcm", "property": "optical response and colour of a metal", "method": {"name": "r²SCAN", "program": "dft", "known_error": "In our tests on 21 metals, its reflectance near 633 nm missed the measured one by 4 percentage points in the median, but by 19 to 28 in copper, TiN and AuAl₂, and in an earlier test by 38 in VN."}, "notes": ["The spectrum is that of independent particles, without local fields or spin–orbit coupling. The free electrons' damping isn't calculated, but taken as 0.1 eV. The transitions between bands are smeared by 0.1 eV, and their lifetimes, which would smooth peaks and dips, are left out.", "A reflectance is a flat surface's at normal incidence, and the colour is that of its mirror reflection in daylight. They and ε are means over polarisations. The film is free-standing and has that mean ε, and the sunlight is AM1.5G. The sphere is far smaller than the wavelength, and a value for a range is a mean over photon energy.", "The lowest plasmon is taken as the first energy at which ε₁ rises through zero with an ε₂ under 2, or under 5 if that zero is sharp. The strongest peak of energy loss can lie far higher. Over 8 eV ε₁ often grazes zero, so the plasmon can be many eV wide, and another zero could have counted. Its energy hasn't been tested against measurement."], "caution": "The crystal's structure or ground state is in some doubt; see the notes after the results.", "values": {"unscreened_plasma_energy_of_free_electrons_eV": 4.09, "least_unscreened_plasma_energy_over_polarisations_eV": 3.22, "polarisation_of_plasmon_and_onset": "along c", "lowest_plasmon_eV": 22.06, "interband_onset_eV": null, "reflectance_percent": {"450 nm": 50, "550 nm": 50, "633 nm": 52, "650 nm": 52}, "permittivity_at_633_nm": {"ε1": 4.5, "ε2": 22}, "interband_ε2": {"0.5 eV": 33, "0.75 eV": 21, "1 eV": 26, "1.25 eV": 25, "1.5 eV": 21, "2 eV": 21, "3 eV": 14, "5 eV": 10}, "colour_CIELAB": {"L*": 77, "a*": 0, "b*": 1, "C*": 1}, "sunlight_absorbed_by_an_opaque_piece_percent": 47, "daylight_through_a_10_nm_film_percent": 23, "width_of_hyperbolic_range_eV": 0.0, "absorption_of_a_small_sphere_in_water_um2_per_um3": {"400 to 700 nm": 14, "700 to 1350 nm": 5.3}, "mean_interband_ε2_from_800_to_2500_nm": 24}, "structure": {"cell": {"a": 3.337, "b": 19.897, "c": 3.098}, "sites": [["Hf", "4c", 0, 0.2003, 0.25], ["Ti", "4c", 0, 0.9346, 0.25], ["B", "4c", 0, 0.3459, 0.25], ["B", "4c", 0, 0.5217, 0.25], ["B", "4c", 0, 0.6096, 0.25]], "relaxed_in": "r²SCAN", "starting_structure": "a calculated one from the Alexandria database"}, "ground_state": {"method": "r²SCAN", "program": "dft", "energy_above_hull_meV_per_atom": 59, "magnetic_order": "none"}, "notes_on_the_results": {"notes": ["The free electrons' plasma energy is 4.09 eV (3.9 along a, 3.2 along b and 4.9 along c). The plasmon is given for light polarised along c, where the crystal conducts best. That polarisation's ε₁ first rises through zero at 1.09 eV, but with an ε₂ of 21 that is too damped to count as a plasmon. The lowest zero that is sharp, or has little loss, is the plasmon at 22.06 eV.", "For light polarised along c, the ε₂ of the transitions between bands is already over 1 at 0.3 eV, the lowest energy that is looked at, so no onset is given. A clear window, in which it stays under 1 just above the plasmon, is looked for only where the plasmon lies under 5 eV.", "At 633 nm, depending on the polarisation, it reflects 50% along a, 52% along b and 53% along c, a contrast of 3 points.", "The absorption of a small sphere of it in water has no strong, clear peak between 0.5 and 5 eV, but rises to 42 μm² per μm³ by 5 eV. The sphere's plasmon needs ε₁ near −3.5 and a small ε₂.", "From 5.36 eV to 8 eV, the highest that is looked at, ε₁ is negative for one polarisation and positive for another, and that is the widest of several such stretches. But to count as hyperbolic it has to be larger in size than ε₂ in both, and no such range is 0.05 eV wide. Within that stretch it comes nearest at 7.32 eV, where ε is −1.4 + 7.2i along a, 1.2 + 6.2i along b and 2.9 + 6.5i along c.", "The remaining notes are on the crystal's structure and ground state.", "Another structure of this formula, one built by analogy with a form of HfNbB₃, in space group Cmcm too but with its atoms arranged differently, lies 51 meV per atom below the crystal."]}, "run_times": {"this_property": ["r²SCAN single point with independent-particle optics (10 atoms, 630 k-points, 315-point k-mesh for the optics, 103 bands, k·p interpolation between the k-points): 52 s on 4 vCPUs (AMD EPYC)."]}}